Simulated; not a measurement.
{"formula": "Zr4PdC2", "space_group": "Cmcm", "property": "plasma frequency and Fermi velocity", "method": {"name": "r²SCAN", "program": "The DFT code and BoltzTraP2 26.3.1", "known_error": "In our tests on 28 metals, its plasma frequencies missed the measured ones by 13% in the median and were mostly too high, most of all in the magnets Fe and FeSn, at 1.7 and 2.6 times the measured."}, "notes": ["BoltzTraP2 interpolated the bands from 1120 irreducible k-points. The sums over the Fermi surface are at 300 K, without spin–orbit coupling. The plasma frequency is Drude's, unscreened. All electrons are taken to have one mean free path λ, which isn't calculated. Correlations that make electrons heavier are left out."], "values": {"plasma_frequency_eV": 2.92, "rms_fermi_velocity_1e5_m_per_s": 3.27, "resistivity_times_mean_free_path_1e-16_ohm_m2": 19.9, "lowest_plasma_frequency_eV": 1.58, "highest_plasma_frequency_eV": 4.16, "resistivity_times_mean_free_path_along_best_axis_1e-16_ohm_m2": 10.1, "resistivity_times_mean_free_path_along_worst_axis_1e-16_ohm_m2": 53.7}, "structure": {"cell": {"a": 3.377, "b": 11.306, "c": 12.06}, "sites": [["Zr", "4a", 0, 0, 0], ["Zr", "4c", 0, 0.4291, 0.25], ["Zr", "8f", 0, 0.2654, 0.6073], ["Pd", "4c", 0, 0.1097, 0.25], ["C", "8f", 0, 0.3641, 0.0592]], "relaxed_in": "r²SCAN", "starting_structure": "a calculated one from the Alexandria database"}, "ground_state": {"method": "r²SCAN", "program": "dft", "energy_above_hull_meV_per_atom": 40, "magnetic_order": "none"}, "notes_on_the_results": {"notes": ["The plasma frequency is 4.16 eV along a, 2.39 along b and 1.58 along c, with a root mean square of 2.92. On their own k-mesh, these sums have 0.50 states per eV and atom at the Fermi level.", "The resistivity times λ is 10.1 × 10⁻¹⁶ Ω m² along a, 30.0 along b and 53.7 along c, with a harmonic mean of 19.9."]}, "run_times": {"this_property": ["r²SCAN single point with band energies, 7 runs (14 atoms, 192 k-points): from 12 s (bands at 68 k-points) to 43 s (bands at 1,120 k-points) on 16 vCPUs (AMD EPYC), summing to 2.8 min.", "BoltzTraP2, band interpolation and Boltzmann transport, 4 runs (14 atoms, 9 bands): from 3 s (68 irreducible k-points) to 10 s (1,120 irreducible k-points) on 4 vCPUs (AMD EPYC), summing to 20 s.", "Together these used 46 vCPU-minutes."]}}